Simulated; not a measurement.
{"formula": "Ba5Se4S", "space_group": "Immm", "property": "point defect", "of": {"defect": "Pr on Ba's site", "site": ["Ba", "2a", 0, 0, 0]}, "method": {"name": "HSE06 supercell at one k-point, with the atoms held where r²SCAN+rVV10 left them after a search in PBEsol, and corrected for its size, with the 4f electrons of Pr held in the core, as many as Pr³⁺ has", "program": "VASP 6.6.1, with our DFT code for the band gap and the permittivities, and pydefect 0.10.1 for the correction", "known_error": "This sort of defect wasn't checked systematically, but donors' levels deeper than 0.1 eV were 0.3 eV from measured ones on average, and anion vacancies' 0.5 eV; any level at which the 4f shell of Pr gains or loses an electron is missing, and so is any charge that needs one."}, "notes": ["Only the nearest neighbours are listed, so longer bonds may be left out.", "The remaining notes are on the crystal's structure and ground state.", "The gap in r²SCAN+rVV10 is typically 20 to 30% too narrow, by our tests."], "caution": "Some of these results are doubtful; see the notes after them.", "values": {"host_band_gap_eV": 2.84, "stable_charges": [1, 0], "transition_levels": [{"charges": "+1/0", "above_valence_band_eV": 2.8, "below_conduction_band_eV": 0.04, "kind": "shallow donor"}]}, "structure": {"cell": {"a": 4.64, "b": 6.57, "c": 23.216}, "sites": [["Ba", "2a", 0, 0, 0], ["Ba", "4i", 0, 0, 0.2007], ["Ba", "4i", 0, 0, 0.4036], ["Se", "4j", 0.5, 0, 0.0996], ["Se", "4j", 0.5, 0, 0.3016], ["S", "2d", 0.5, 0, 0.5]], "relaxed_in": "r²SCAN+rVV10", "starting_structure": "a calculated one from the Alexandria database"}, "ground_state": {"method": "r²SCAN+rVV10", "program": "our DFT code", "energy_above_hull_meV_per_atom": 4, "magnetic_order": "none"}, "notes_on_the_results": {"notes": ["Charges from +1 to −1 were calculated, in a supercell of 50 atoms whose images lie 11.4 Å apart. There, at one mean-value k-point, away from Γ, VASP relaxed eleven defect structures with PBEsol, and then, with r²SCAN+rVV10, the best at each charge that the defect held. A relaxation stops, often at its first step in the second functional, once it is predicted to gain under 4 meV more in the first or 8 meV in the second, and that gain is counted. One that runs out of steps may have up to 50 meV left. The size correction (after Kumagai and Oba) uses a static permittivity of 12.1 to 12.5 by axis. Of three sites it is on the one that is lowest at a charge of +1, by 0.01 and 0.01 eV in PBEsol. Its other charges were started only there, and on another site its levels may differ.", "VASP then ran HSE06 on two of the defect's structures and on the perfect cell, with the atoms held. Those are the states that were stable in r²SCAN or might become so, and the hybrid hasn't tested any other charge. The valence-band top is the perfect cell's highest level, moved by r²SCAN's step from its k-point to the true top, and the gap of 2.8 eV is HSE06's by our DFT code.", "As the Fermi level rises through the gap, the defect's charge goes from +1 to 0. (+1/0) is shallow: no deeper state of its electron was found, and a hydrogen-like model with a calculated band mass of 0.4 free-electron masses binds it by roughly 0.036 eV. No negative state was found to be stable in the gap.", "Counting from the valence-band top, the study from r²SCAN+rVV10's energies, in the same gap, has (+1/0) shallow, about 0.036 eV from the conduction-band bottom by a hydrogen-like model.", "At a charge of +1, it has 2 S at 2.98 Å and 4 Se at 3.07 Å, where Ba had 4 Se at 3.28 Å and 2 S at 3.28 Å.", "In HSE06 some of the charge is in a band at a charge of 0, so that state is left out.", "The 4f electrons of Pr are held in the core, so any band edge, level or trapping that they would bring is left out. At a charge of −1 the extra electrons spread widely from each of the search's usual starting structures that settled in PBEsol, whose conduction band lies too low. So three distorted starting structures were relaxed again at a k-point where that band lies 0.53 eV higher. None gave a settled structure with those electrons localised in the gap. A DX centre isn't ruled out.", "These further numbers aren't settled. A state at a charge of 0 isn't counted, since some of the charge is in a band. If it is counted, then by HSE06's own states, at +1 and 0, (+1/0) lies 0.02 eV inside the conduction band. The energy of so spread an electron depends on the cell. At its one k-point, the perfect crystal's lowest empty level lies 0.24 eV above the conduction-band bottom, and the electron gains up to 0.07 eV by exchange with itself.", "A shallow level's depth isn't the hybrid's own, since the model takes its mass and permittivity from the study in r²SCAN. HSE06 often makes so wide a gap too narrow, by a few tenths of an eV or, in the widest, by over 2 eV, so levels may lie further from one edge or both than is given, and one just inside the true gap may be missed."]}, "run_times": {"this_property": ["Our DFT code, r²SCAN single point, 2 runs (10 atoms): 9 s (25 k-points) and 16 s (120 k-points) on 4 vCPUs (AMD EPYC).", "Our DFT code, r²SCAN single point with band energies, 2 runs (10 atoms, 25 k-points): 10 s (bands at 13 k-points) and 20 s (bands at 59 k-points) on 4 vCPUs (AMD EPYC).", "Our DFT code, HSE06 single point with band energies (10 atoms, 25 k-points, bands at 4 k-points): 1.9 min on 16 vCPUs (Intel Xeon).", "Our DFT code, r²SCAN single point with band energies (10 atoms, 64 k-points, bands at 4 k-points): 31 s on 4 vCPUs (Intel Xeon).", "Our DFT code, r²SCAN DFPT Γ-point phonons, permittivity and Born charges with their ground state (10 atoms, 40 k-points, further k-points of its own for the field's response): 61 s on 16 vCPUs (Intel Xeon).", "pydefect, finite-size charge corrections, 11 runs: 2 to 3 s each on 4 vCPUs, summing to 27 s.", "Its runs, timed or not, include those on the perfect crystal, and the semilocal search for the defect's structures."]}}